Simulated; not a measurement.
{"formula": "NbFeAs", "space_group": "Pnma", "property": "altermagnetism and spin splitting", "method": {"name": "r²SCAN", "program": "dft", "known_error": "Its classing of a given order agreed with a second analysis for all 137 antiferromagnets in our tests, so it is as sure as the calculated order and structure."}, "notes": ["The remaining notes are on the crystal's structure and ground state.", "r²SCAN puts the magnetic metals Cr, Fe and Co too low in energy beside many of their compounds, so one that has been made can seem unstable, most of all where that element is among its competing phases.", "r²SCAN can give a metal moments that are too large, or that the real one lacks, and can choose the wrong order."], "caution": "The crystal's structure or ground state is in some doubt; see the notes after the results.", "values": {"is_altermagnet": false, "largest_spin_moment_within_a_sphere_μB": 2.6, "best_other_order_less_best_altermagnet_meV_per_magnetic_atom": -7.6}, "structure": {"cell": {"a": 6.429, "b": 3.578, "c": 7.654}, "sites": [["Nb", "4c", 0.0412, 0.25, 0.1642], ["Fe", "4c", 0.1305, 0.25, 0.556], ["As", "4c", 0.2586, 0.25, 0.8618]], "relaxed_in": "r²SCAN", "starting_structure": "a calculated one from the Open Quantum Materials Database"}, "ground_state": {"method": "r²SCAN", "program": "dft", "energy_above_hull_meV_per_atom": 135, "magnetic_order": "antiferromagnetic"}, "notes_on_the_results": {"notes": ["In the calculated order, spins are parallel out to 3.58 Å, and opposed in half of the Fe–Fe pairs at 4.38 Å and in half at 4.50 Å. The real crystal's pattern can be another.", "It isn't an altermagnet, since a translation takes one spin's atoms to the other's, which makes the two spins' bands the same at every k-point. Of the orders that were searched, the best altermagnet lies 7.6 meV per Fe higher. That compares the best order of each sort on the structure and k-points of the search's rougher runs, and so leaves out what each gains by relaxing.", "The remaining notes are on the crystal's structure and ground state.", "Another structure of this formula, one built by analogy with a form of NbFeSb, in space group F-43m, lies 56 meV per atom below the crystal.", "In its magnetic order, a distortion strains the crystal by up to 0.4% and shifts atoms by up to 0.02 Å, which is averaged out in the structure that is given."]}}